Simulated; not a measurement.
{"step": "Ru(Me-amd)2* → Ru(CH3NC(CH3)NCH2)(Me-amd)* + H*", "abbreviations": {"Me-amd": "N,N'-dimethylacetamidinate, C4H9N2"}, "face": "RuAl(110)", "about": "Part of a network of reactions for the thermal atomic layer deposition of RuAl on itself. The slab was cut from the crystal at rev-vdW-DF2's lattice (a = 2.993 Å), and is 6.3 Å thick, with its lowest 50% of atoms held and Al and Ru outermost. In rev-vdW-DF2 its surface energy is 42% above that of the lowest face that was tried, (100), at chemical potentials midway between those of the film's equilibria with its two neighbouring solids. In rev-vdW-DF2's tests of this slab with Cl, CO and an adatom, a finer k-mesh than the energies' moved an energy of adsorption by up to 0.007 eV (0.4%), a wider cell (where the site was the same) by 0.01 eV (0.6%), and more held layers by 0.05 eV (2.7%), where the percentages are of those energies' mean size. The clean slab has no moment in rev-vdW-DF2, but r²SCAN+rVV10 has a magnetic state that is 1 meV an atom lower, which isn't used.", "method": "Plane-wave PAW DFT in our DFT code. rev-vdW-DF2 made the structures and vibrations, from starts that learned potentials proposed, and r²SCAN+rVV10, optB88-vdW and RPBE are single points on those structures. optB88-vdW is close kin to rev-vdW-DF2, so their agreement shows little, and RPBE has no dispersion, so it binds large fragments too weakly. A star marks what is adsorbed. Each fragment is alone in its cell on a clean face, where a film that grows is crowded and rough. Energies are electronic, with no zero-point energy unless they say so. The slab is Al56Ru56, with its lowest 56 atoms held, in a cell of 1.77 nm² by 25 Å, with a dipole correction. Its k-mesh is 2×2 shifted for structures and 3×3 shifted for energies, which are extrapolated from a Gaussian smearing of 0.2 eV. Each energy had a search for lower electronic states. rev-vdW-DF2's also tested for a magnet, and the other methods have spin only where it found one. Wavenumbers are with the slab held still, so by the reduced mass the stretch of a bond to one of its atoms is too low, by up to about half where that atom is much the lighter. Reactants and products are each at their lowest found, and apart, from runs that aren't among those timed here. Atoms count as bonded within 1.22 times the sum of their covalent radii plus 0.1 Å, and hollows of different stacking aren't told apart.", "search": "The learned potential PET-MAD began 18 scans and 40 guesses with the bonds half made, and refined the lowest, which it also tried at 24 other places. Another learned potential climbed from 32 copies of the lowest tops. A second search began from a low pose of Ru(Me-amd)2* that DFT had relaxed. DFT tried 7 of the lowest paths, and a lower one may exist. Moves between sites and conformers are taken to be faster than the step. One calculator jumped between all these structures, which is the likely cause of any warning on its trajectory's energy.", "known_errors": ["Against 15 barriers of small molecules on Ru, Rh, Ir and NiAl, derived from measurements (three are those of functionals that match molecular beams, one of them RPBE), the mean absolute error was 0.41 eV (46% of the mean size) in rev-vdW-DF2, 0.50 (55%) in r²SCAN+rVV10, 0.35 (39%) in optB88-vdW and 0.16 (18%) in RPBE. On average rev-vdW-DF2 put the 7 from the gas 0.56 eV (77%) too low, the 5 splittings on the surface 0.29 eV (31%) too low and the 3 recombinations 0.28 eV (22%) too high. In rev-vdW-DF2, 29 differences between them of over 0.2 eV (0.87 on average) were 58% off, and 86% had the right sign. So rev-vdW-DF2 missed our pass mark (0.2 eV and 25%, with differences under 50% off and 85% right in sign). RPBE met it. Trends between faces are barely tested. No measured case had a halogen, a precursor or a large ligand, or was on Mo or a silicide.", "In all 26 whole reactions that were checked against tabulated enthalpies (of metal halides, carbonyls and RuO₄), all four methods put the way from the gaseous precursor to the film too far uphill, by a mean 1.6 to 1.9 eV a molecule (47% to 57% of the mean size). Their spread doesn't show this error, and how it's shared among the steps is unknown.", "A random 162 steps were searched again on PET-MAD alone, about three times as hard and from another seed. In rev-vdW-DF2 its top was over 0.1 eV lower (about 14% of a typical barrier) in 24, and that much higher in 11. Only 10 of the lower ones were converged saddles that lead to the products, and those were at most 0.5 eV lower.", "As a test of the program alone, VASP made r²SCAN+rVV10 single points on the same structures for 1099 steps of smaller fragments without spin. Its barriers differed from our DFT code's by a mean 0.004 eV (0.6% of their mean size), and by at most 0.03."], "outcome": "The top is a saddle that was converged on DFT's forces, with a negative curvature along its mode. DFT relaxations from its two sides gave the structures before and after it. Those could stop at 0.05 eV/Å, so either may be a shelf and no true minimum.", "top_above_the_reactants_eV": {"rev-vdW-DF2": 0.61, "r²SCAN+rVV10": 0.55, "optB88-vdW": 0.7, "RPBE": 0.69, "range": "0.15 eV, 24% of their mean size (0.15 eV without RPBE)"}, "reaction_energy_eV": {"rev-vdW-DF2": -0.29, "r²SCAN+rVV10": -0.41, "optB88-vdW": -0.2, "RPBE": -0.19, "range": "0.22 eV, 81% of their mean size (0.21 eV without RPBE)", "signs": "agree"}, "rates": {"about": "By transition-state theory, at kT/h over the highest in free energy of the top and the two sides, with no tunnelling, diffusion or count of equivalent paths. Where two fragments meet, a constant is per site, and is to be multiplied by both coverages. The adsorbate's atoms vibrate harmonically on a rigid slab, with imaginary modes and those under 50 cm⁻¹ raised to that, which understates the entropy of what is loosely bound.", "°C": [200, 300, 400], "forward": {"rev-vdW-DF2_zero_point_change_to_the_top_eV": -0.14, "rev-vdW-DF2_prefactor_over_the_top_at_300_°C_per_s": "4.3e+12", "log10_rate_constant_per_s": {"rev-vdW-DF2": [7.6, 8.5, 9.1], "r²SCAN+rVV10": [8.3, 9.1, 9.6], "optB88-vdW": [6.6, 7.7, 8.5], "RPBE": [6.8, 7.8, 8.6], "range": [1.7, 1.4, 1.1], "range_without_RPBE": [1.7, 1.4, 1.1]}}, "backward": {"rev-vdW-DF2_zero_point_change_to_the_top_eV": 0.0, "rev-vdW-DF2_prefactor_over_the_top_at_300_°C_per_s": "6.8e+12", "log10_rate_constant_per_s": {"rev-vdW-DF2": [3.2, 4.9, 6.1], "r²SCAN+rVV10": [2.7, 4.5, 5.7], "optB88-vdW": [3.2, 4.9, 6.1], "RPBE": [3.4, 5.1, 6.3], "range": [0.7, 0.6, 0.6], "range_without_RPBE": [0.5, 0.4, 0.4]}}}, "in_rev-vdW-DF2": {"apart": {"Ru(Me-amd)2*": "Ru to 1 Al and 4 Ru; N to 1 Ru (×4); C to 1 Ru (×2)", "Ru(CH3NC(CH3)NCH2)(Me-amd)*": "Ru to 1 Al and 3 Ru; C to 1 Ru (×3); N to 1 Ru (×4)", "H*": "H to 2 Ru"}, "along_the_path": {"before": {"eV_against_the_top_on_the_structures_mesh": -0.62, "parting_C17–H20_Å": 1.1, "bonded": "Ru to 1 Al and 4 Ru; N to 1 Ru (×4); C to 1 Ru (×2)"}, "top": {"eV_against_the_top_on_the_structures_mesh": 0.0, "parting_C17–H20_Å": 1.34, "bonded": "Ru to 1 Al and 3 Ru; N to 1 Ru (×4); C to 1 Ru (×3); H to 1 Ru"}, "after": {"eV_against_the_top_on_the_structures_mesh": -0.57, "parting_C17–H20_Å": 2.2, "bonded": "Ru to 1 Al and 3 Ru; N to 1 Ru (×4); C to 1 Ru (×3); H to 1 Al and 2 Ru"}}, "at_the_top": {"bonds_to_the_slab_Å": {"Ru1–Al(s)": [2.29], "Ru1–Ru(s)": [2.91, 2.97, 3.07], "N6–Ru(s)": [2.08], "C7–Ru(s)": [2.21], "N12–Ru(s)": [2.07], "C17–Ru(s)": [2.29], "H20–Ru(s)": [1.77], "N21–Ru(s)": [2.14], "C22–Ru(s)": [2.17], "N27–Ru(s)": [2.12]}, "own_bonds_Å": {"Ru1–N6": 2.06, "C2–N6": 1.46, "N6–C7": 1.41, "C7–C8": 1.51, "Ru1–N12": 2.09, "C7–N12": 1.47, "N12–C13": 1.47, "C17–H20": 1.34, "Ru1–N21": 2.08, "C17–N21": 1.41, "N21–C22": 1.45, "C22–C23": 1.5, "Ru1–N27": 2.1, "C22–N27": 1.41, "N27–C28": 1.46}, "bader_charge_e": -1.1, "bader_charges_e": {"Ru1": 0.28, "C2": 0.34, "N6": -1.03, "C7": 0.51, "C8": 0.01, "N12": -0.96, "C13": 0.32, "C17": 0.3, "N21": -1.04, "C22": 0.55, "C23": 0.02, "N27": -1.03, "C28": 0.34}, "work_function_eV": {"clean": 4.91, "with_it": 3.72}, "d_band_centre_of_the_bonded_atoms_when_clean_eV": -0.83, "largest_move_of_a_slab_atom_Å": 0.37, "wavenumbers_cm-1": "469i 71 90 96 116 152 161 171 181 187 206 220 222 227 241 246 262 268 283 302 314 323 338 341 355 365 394 402 433 499 526 533 543 551 607 671 739 753 865 869 978 1007 1011 1021 1043 1080 1081 1083 1089 1105 1107 1125 1142 1149 1176 1183 1240 1288 1300 1350 1353 1381 1386 1387 1409 1410 1413 1415 1421 1423 1428 1431 1435 1436 1445 1628 2895 2896 2898 2903 2907 2953 2962 2962 2972 2977 2979 3006 3010 3020 3027 3028 3043", "structure_Å": "Ru1 0.00 0.00 1.91; C2 -2.87 -0.43 3.23; H3 -2.85 -1.50 2.99; H4 -3.92 -0.09 3.14; H5 -2.52 -0.29 4.27; N6 -2.00 0.28 2.31; C7 -1.95 1.68 2.22; C8 -2.85 2.55 3.06; H9 -3.90 2.24 2.95; H10 -2.57 2.50 4.13; H11 -2.80 3.61 2.74; N12 -0.52 2.01 2.13; C13 0.04 2.85 3.19; H14 -0.12 2.39 4.19; H15 -0.40 3.86 3.18; H16 1.12 2.95 3.01; C17 -0.19 -3.20 2.57; H18 0.45 -3.99 2.98; H19 -1.10 -3.03 3.16; H20 -0.84 -3.79 1.56; N21 0.47 -2.00 2.22; C22 1.91 -1.80 2.28; C23 2.74 -2.68 3.17; H24 3.80 -2.40 3.10; H25 2.68 -3.74 2.87; H26 2.40 -2.59 4.22; N27 2.04 -0.40 2.26; C28 3.00 0.28 3.11; H29 3.02 1.35 2.84; H30 2.69 0.19 4.17; H31 4.02 -0.12 2.99; Al(s) -0.05 -0.25 -0.37; Ru(s) -2.40 0.68 0.31; Ru(s) 2.36 -1.09 0.28; Ru(s) -0.06 2.30 0.13; Ru(s) -0.08 -2.80 0.32"}}, "notes": ["Whatever has over nine atoms other than H is in a wider cell than the rest. Each energy is taken against its own cell's clean slab."], "run_times": ["a search for a fragment's poses with the learned potential PET-MAD (143 atoms): 1,102 s on 16 vCPUs (AMD EPYC).", "a search for a step's saddles with the learned potential PET-MAD, 2 runs (143 atoms): 988 to 1,708 s each on 16 vCPUs (AMD EPYC).", "rev-vdW-DF2 search for a saddle and its ends in our DFT code, with the learned potential PET-MAD choosing the steps, 3 runs (143 atoms): 1,681 to 2,289 s each on 16 vCPUs (AMD EPYC, Intel Xeon).", "rev-vdW-DF2 relaxation of a slab in our DFT code (112 atoms): 59 s on 16 vCPUs (Intel Xeon).", "rev-vdW-DF2 single point on a slab in our DFT code, with a search for lower electronic states, 3 runs (112 to 143 atoms): 43 to 1,115 s each on 16 vCPUs (AMD EPYC, Intel Xeon).", "r²SCAN+rVV10 single point on a slab in our DFT code, with a search for lower electronic states, 2 runs (112 to 143 atoms): 177 to 423 s each on 16 vCPUs (AMD EPYC, Intel Xeon).", "optB88-vdW single point on a slab in our DFT code, with a search for lower electronic states, 2 runs (112 to 143 atoms): 147 to 302 s each on 16 vCPUs (Intel Xeon).", "RPBE single point on a slab in our DFT code, with a search for lower electronic states, 2 runs (112 to 143 atoms): 69 to 77 s each on 16 vCPUs (AMD EPYC).", "searches for saddles and their ends with a learned potential, and not DFT (143 atoms): 17 s on one shared H100.", "rev-vdW-DF2 force constants of an adsorbate by finite differences in our DFT code, 6 runs (143 atoms): 751 to 1,927 s each on 16 vCPUs (AMD EPYC, Intel Xeon)."]}